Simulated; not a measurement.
{"formula": "Nb2CuC", "space_group": "P6_3/mmc", "property": "dilute substitutional solute", "of": {"solute": "Cr"}, "method": {"name": "r²SCAN supercell, relaxed in a fixed cell and corrected for its strain", "program": "dft", "known_error": "In pure non-magnetic metals, plain r²SCAN missed 22 measured heats of solution by 0.13 eV on average and up to 0.5, 32 changes of volume by 0.6 Å³ and up to 3.8, with transition metals' the worst, and 18 bindings with a vacancy by 0.07 eV and up to 0.2, and all three heats at saturation were 0.3 to 0.7 eV too high; no compound was checked."}, "notes": ["One atom of Cr took the place of one of Nb or Cu or C in a supercell of 72 atoms that repeats every 9.4 Å, and the atoms were relaxed in the fixed cell. Each of three unlike sites was calculated."], "values": {"heat_of_solution_from_its_element_eV": null, "heat_of_solution_at_saturation_eV": null, "change_of_volume_Å3_per_solute_atom": null}, "structure": {"cell": {"a": 3.132, "c": 13.15}, "sites": [["Nb", "4f", "1/3", "2/3", 0.5923], ["Cu", "2c", "1/3", "2/3", 0.25], ["C", "2a", 0, 0, 0]], "relaxed_in": "r²SCAN", "starting_structure": "a calculated one from the Open Quantum Materials Database"}, "ground_state": {"method": "r²SCAN", "program": "dft", "energy_above_hull_meV_per_atom": 200, "magnetic_order": "none"}, "notes_on_the_results": {"notes": ["With the Cr on Nb, a check fails. Of the 42 atoms over 5.2 Å away, it moves 4 by more than the 0.5 Å that is allowed. The largest such move is Cu's 1.68 Å, so the supercell may be too small for it, or the crystal unstable. The crystal itself has a lower form, into which the defect lets it relax. With the atom put back, the supercell of 72 atoms relaxes to 21 meV per atom under the crystal, or 1.54 eV in all. There Cu has moved furthest, by 1.68 Å, and to within 0.1 Å the space group is Amm2. With the Cr on Cu, a check fails. Of the 39 atoms over 5.2 Å away, it moves 1 by more than the 0.5 Å that is allowed. The largest such move is Cu's 1.37 Å, so the supercell may be too small for it, or the crystal unstable. The crystal itself has a lower form, into which the defect lets it relax. With the atom put back, the supercell of 72 atoms relaxes to 21 meV per atom under the crystal, or 1.54 eV in all. There Cu has moved furthest, by 1.67 Å, and to within 0.1 Å the space group is Amm2. So the numbers below are only as calculated, and none counts as a value.", "Its heat of solution on Nb is 0.55 eV, counted from antiferromagnetic bcc Cr (space group Im-3m). By these energies the host lies above a mixture of other phases, and so can't grow in equilibrium. The conditions that those would set stand in for its growth, and of them the one that favours the solute most is taken, with a chemical potential, counted from the element at 0 K, of −0.29 eV for Nb, in equilibrium with solid Nb₂C from the Materials Project and solid Nb₆C₅ from the Materials Project. The heat would be 1.38 eV on Cu and 3.28 eV on C, in the growth that favours each. So those differences needn't be site preferences. The Cr prefers the site of Nb to that of Cu by 0.83 eV where the host is grown poorest in Nb, the site of Nb to that of Cu by 0.53 eV where it is poorest in Cu, and the site of Nb to that of Cu by 0.59 eV where it is poorest in C. None of the compounds of Cr that were calculated would form first in that growth, so the heat at saturation is the same. The higher the heat at saturation, the less dissolves. The host lies 200 meV per atom above its competing phases of other formulas, and is taken as level with them for the chemical potentials, which is a convention: setting them by the host and some of those phases could move a heat by many times that much. r²SCAN puts the magnetic metal Cr too low in energy beside many of its compounds, so a heat that is counted from it may be some tenths of an eV too high, above all where the solute loses its moment.", "With the Cr on Nb, relaxing moves the nearest atoms: 3 C by between 0.08 Å inwards and 0.06 Å outwards. The Cr ends 0.26 Å off the site, and as nearest neighbours has 3 C at 2.03 to 2.07 Å. By the cell's stress and the host's bulk modulus, each atom of Cr would shrink the crystal by 5.1 Å³, or 37% of a mean atom's volume. For the fixed cell's strain, 0.01 eV has been taken off its energy there. The solute is set against the supercell relaxed without it, which lies 1.54 eV under the undistorted crystal. The Cr has a moment of 1.85 μB. A real solute's may fluctuate or be screened, which this calculation can't show, and its size and heat depend on it. The cell has a net moment of 1.76 μB, along the solute's.", "With the Cr on C, a check fails. Of the 35 atoms over 5.4 Å away, it moves 2 by more than the 0.5 Å that is allowed. The largest such move is Cu's 1.12 Å, so the supercell may be too small for it, or the crystal unstable. The crystal itself has a lower form, into which the defect lets it relax. With the atom put back, the supercell of 72 atoms relaxes to 15 meV per atom under the crystal, or 1.09 eV in all. There Cu has moved furthest, by 1.72 Å, and to within 0.1 Å the space group is Amm2. That bears only on a much dearer site's figure.", "No site between the atoms was calculated. Each cell was relaxed again after the Cr had been pushed 0.3 Å off its place, so that no symmetry could hold it. That lowered the cell's energy by 1.27 eV for the lone Cr on Nb, 0.21 eV for the lone Cr on Cu and 1.99 eV for the lone Cr on C, and the results above are for those forms. A lower form may still have been missed. Zero-point motion and the entropy of vibrations are left out."]}, "run_times": {"this_property": ["Choice of a supercell: 2 s on 16 vCPUs (AMD EPYC).", "r²SCAN single point, 3 runs (8 atoms, 1,620 k-points): 15 to 17 s each on 4 vCPUs (Intel Xeon), summing to 48 s.", "r²SCAN single point, 17 runs (72 atoms): from 71 s (18 k-points, spin-polarised) to 16 min (180 k-points) on 16 vCPUs, summing to 1.7 h.", "r²SCAN single point (72 atoms, 180 k-points, spin-polarised): 10 min on 32 vCPUs (Intel Xeon).", "r²SCAN relaxation in a fixed cell, 18 runs (72 atoms, 18 k-points): from 44 s (6 steps) to 23 min (spin-polarised, 16 steps) on 16 vCPUs (Intel Xeon), summing to 1.7 h.", "Together these used 59 vCPU-hours.", "Its runs, timed or not, include those on the perfect crystal, but not any shared ones behind its elements' energies and its competing phases."]}}